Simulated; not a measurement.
{"formula": "AlVMoO7", "space_group": "Pnma", "property": "orbital make-up of the electronic states", "method": {"name": "r²SCAN, with Löwdin's projections of the states", "program": "our DFT code", "known_error": "In our tests on 61 crystals, our DFT code and VASP agreed within 0.05 eV on a centre and 1 point on a share nine times in ten, but another choice of orbitals often changes a share by 10 to 60% of itself, and typically moves a centre by 0.1 eV, or by 0.3 for an early metal's d and 0.7 for a metal's p."}, "notes": ["Our DFT code projects the states on free atoms' orbitals, made orthogonal by Löwdin's method, and our own script averages over energy, so counts and shares are approximate.", "A shell's centre is the mean energy of the middle 80% of its filled states, over all its element's atoms, and its marks are the means around their 10% and 90% points. Its count includes its share of the bonds, so a formally empty shell has one too.", "What a shell has below the lowest energy that is counted, as in the 2s bands of N, O and F, is left out, so its count can be short.", "Energies are from the valence-band top, and states are counted down to −12 eV. A shell may have gaps between its marks, so its centre is a mean and needn't be a level. Weight in a distant band can pull a mark far out, and the centre too.", "The shares of the highest filled and the lowest empty state are means over any states that are degenerate with them. Those within 0.3 eV can differ, since a flatter band nearby can outweigh that state.", "The rest of the states lies in shells that aren't named, such as most elements' outer s, or in no orbital, as between the atoms. Most metals' empty p shells aren't projected on, so their neighbours' counts and shares take in part of that weight.", "The remaining notes are on the crystal's structure and ground state.", "In our tests on thirteen oxides of pentavalent V, the gap in r²SCAN was from 13% narrower than the measured one to 30% wider, and more often wider."], "values": {"filled_shells": {"Al 3p": {"electrons_per_atom": 0.6, "centre_eV": -4.37, "lower_mark_eV": -5.0, "upper_mark_eV": -2.0}, "V 3d": {"electrons_per_atom": 2.9, "centre_eV": -3.17, "lower_mark_eV": -4.7, "upper_mark_eV": -1.5}, "Mo 4d": {"electrons_per_atom": 3.4, "centre_eV": -3.87, "lower_mark_eV": -5.3, "upper_mark_eV": -2.4}, "O 2p": {"electrons_per_atom": 4.8, "centre_eV": -2.28, "lower_mark_eV": -4.8, "upper_mark_eV": -0.5}}, "shares_within_0.3_eV_of_the_valence_band_top_percent": {"O 2p": 97, "V 3d": 1, "the rest": 1}, "shares_within_0.3_eV_of_the_conduction_band_bottom_percent": {"V 3d": 77, "O 2p": 19, "Mo 4d": 1, "Al 3p": 1, "the rest": 3}, "shares_of_the_highest_filled_state_percent": {"O 2p": 99, "the rest": 1}, "shares_of_the_lowest_empty_state_percent": {"V 3d": 76, "O 2p": 18, "Mo 4d": 1, "Al 3p": 1, "the rest": 5}}, "structure": {"cell": {"a": 12.788, "b": 5.372, "c": 8.171}, "sites": [["Al", "4c", 0.1123, 0.25, 0.2346], ["V", "4c", 0.0132, 0.25, 0.5695], ["Mo", "4c", 0.3555, 0.25, 0.454], ["O", "4c", 0.0921, 0.25, 0.7177], ["O", "4c", 0.2468, 0.25, 0.322], ["O", "4c", 0.4731, 0.25, 0.3423], ["O", "8d", 0.07, 0.0209, 0.4026], ["O", "8d", 0.1482, 0.008, 0.0848]], "relaxed_in": "r²SCAN", "starting_structure": "a measured one from the Crystallography Open Database"}, "ground_state": {"method": "r²SCAN", "program": "our DFT code", "energy_above_hull_meV_per_atom": 0, "magnetic_order": "none"}, "run_times": {"this_property": ["Our DFT code, r²SCAN single point with density of states (40 atoms, 45 k-points, 385-point k-mesh for the density of states): 68 s on 16 vCPUs (AMD EPYC)."]}}